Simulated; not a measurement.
{"fragment": "MoH2Cp2", "formula": "MoC10H12", "covered_by": "Si*, 26 in the cell, or 15.7 a nm²", "abbreviations": {"Cp": "cyclopentadienyl, C5H5"}, "face": "tetragonal MoSi₂(112)", "about": "Part of a network of reactions for the thermal atomic layer deposition of MoSi2 on itself. The slab was cut from the crystal at rev-vdW-DF2's lattice (a = 3.215, c = 7.867 Å), and is 8.3 Å thick, with its lowest 57% of atoms held and Si outermost. In rev-vdW-DF2 it had the lowest surface energy of 19 endings of 9 low-index faces that aren't polar, each in its smallest cell, at chemical potentials midway between those of the film's equilibria with its two neighbouring solids. In rev-vdW-DF2's tests of this slab with Cl, CO and an adatom, a finer k-mesh than the energies' moved an energy of adsorption by up to 0.02 eV (1.8%), a wider cell (where the site was the same) by 0.03 eV (2.3%), and more held layers by 0.09 eV (7.4%), where the percentages are of those energies' mean size. Its outer atoms shift off their symmetric places, in patterns that lie within 0.02 eV a cell of one another. The film is taken to be this form of the crystal, though it may grow in another, or be amorphous.", "method": "Plane-wave PAW DFT in our DFT code. rev-vdW-DF2 made the structures and vibrations, from starts that learned potentials proposed, and r²SCAN+rVV10, optB88-vdW and RPBE are single points on those structures. optB88-vdW is close kin to rev-vdW-DF2, so their agreement shows little. RPBE has no dispersion, so it binds large fragments too weakly, to the slab and to each other. A star marks what is adsorbed. Energies are electronic, with no zero-point energy unless they say so. PET-MAD ran with D3 dispersion. The slab is Mo32Si80, with its lowest 64 atoms held, in a cell of 1.65 nm² by 30 Å, with a dipole correction. Its k-mesh is 2×2 shifted for structures and 2×2 shifted for energies, which are extrapolated from a Gaussian smearing of 0.2 eV. Each energy had a search for lower electronic states. rev-vdW-DF2's also tested for a magnet, and the other methods have spin only where it found one. In a bond or a structure the slab's atoms are marked (s) and the layer's (l), and z is from the slab's highest atom under the layer alone. Atoms count as bonded within 1.22 times the sum of their covalent radii plus 0.1 Å, and hollows of different stacking aren't told apart. Wavenumbers are with the slab held still, so by the reduced mass the stretch of a bond to one of its atoms is too low, by up to about half where that atom is much the lighter. The layer is held still too, so the stretch of a heavy atom's bond to one of its light atoms can be several times too low. The layer serves as the surface. Its atoms stay near their places in the lowest arrangement found in which all touch the slab, and none of the slab's moves by over about 1.8 Å. Each energy is taken against that layer alone. Whatever the equation names is added to the whole layer. Whether such a layer would form, or last at a process's temperature, isn't tested here.", "the_layer_alone_in_rev-vdW-DF2": {"copies_by_their_bonds": {"Si to 1 Si": 10, "Si to 1 Mo and 2 Si": 4, "Si to 1 Mo and 3 Si": 4, "Si to 1 Mo and 4 Si": 2, "Si to 2 Si": 2, "Si to 1 Mo and 1 Si": 2, "Si to 4 Si": 1, "Si to 3 Si": 1}, "contacts_of_bonding_length_between_copies": {"Si–Si": 41}, "it_rebuilds_the_face": "It moves atoms of the slab by up to about 1.4 Å."}, "known_errors": ["Against 9 binding energies of H, O and small molecules on Ru, Rh and Ir, derived from measurements, the mean absolute error was 0.33 eV (29% of the mean size) in rev-vdW-DF2, 0.49 (43%) in r²SCAN+rVV10, 0.33 (29%) in optB88-vdW and 0.29 (25%) in RPBE. In rev-vdW-DF2, all of them were too strong. RPBE's error is mostly that of NH₃ and two alkanes, which it binds too weakly or not at all. In rev-vdW-DF2, 7 differences between them of over 0.2 eV (0.61 on average) were 25% off, and 100% had the right sign. So rev-vdW-DF2 missed our pass mark (0.2 eV and 25%, with differences under 50% off and 85% right in sign). Trends between faces are barely tested. No measured case had a halogen, a precursor or a large ligand, or was on Mo or a compound.", "In all 26 whole reactions that were checked against tabulated enthalpies (of metal halides, carbonyls and RuO₄), all four methods put the way from the gaseous precursor to the film too far uphill, by a mean 1.6 to 1.9 eV a molecule (47% to 57% of the mean size). Their spread doesn't show this error, and how it's shared among the steps is unknown.", "That check is of clean faces. Among spectators only two values were checked, water's binding among O on Ru and CO's barrier to burning among O on Rh (with 0.44 of a layer, against the measured 0.5), and the mean absolute error was 0.18 eV (20% of the mean size) in rev-vdW-DF2, 0.33 (37%) in r²SCAN+rVV10, 0.18 (21%) in optB88-vdW and 0.27 (30%) in RPBE. These are too few for a pass.", "A lower arrangement may exist. A fragment that is no step's reactant has seldom had such a start.", "Of 161 random states and tops on covered faces, a search twice as long from another seed found one lower by over 0.1 eV for 29 (18%), by 1.12 eV at most, and only a higher one for 25. It found one for 1 of the 2 that had none.", "In 14 random cases with no spin in the narrower cells, VASP's r²SCAN+rVV10 gave the saddles' heights over their two ends within 0.008 eV of this program's on average (1.0% of their mean size), and 0.04 eV at worst."], "search": "The learned potential PET-MAD relaxed 112 starts, and then 96 changes to the lowest. The starts brought the free molecule down onto the layer, and as that could bond its centre to the surface, 72 more were docked. Another learned potential relaxed the lowest again, with more starts. DFT relaxed 4 of the proposed structures.", "reaction": "MoH2Cp2(g) → MoH2Cp2*", "its_energy_eV": {"covered": {"r²SCAN+rVV10": -2.05, "optB88-vdW": -2.41, "RPBE": -0.62, "signs": "agree"}}, "in_rev-vdW-DF2": {"bonded": "Mo to 1 Si", "bonds_to_the_slab_Å": {"Mo1–Si(l)": [2.68]}, "own_bonds_Å": {"Mo1–C2": 2.31, "Mo1–C4": 2.32, "C2–C4": 1.42, "Mo1–C6": 2.31, "C4–C6": 1.44, "Mo1–C8": 2.32, "C6–C8": 1.43, "Mo1–C10": 2.31, "C2–C10": 1.43, "C8–C10": 1.42, "Mo1–C12": 2.33, "Mo1–C14": 2.32, "C12–C14": 1.43, "Mo1–C16": 2.31, "C14–C16": 1.42, "Mo1–C18": 2.33, "C16–C18": 1.43, "Mo1–C20": 2.35, "C12–C20": 1.43, "C18–C20": 1.42, "Mo1–H22": 1.68, "Mo1–H23": 1.71}, "bader_charge_e": 0.48, "bader_charges_e": {"Mo1": 1.21, "C2": -0.13, "C4": -0.11, "C6": -0.14, "C8": -0.1, "C10": -0.13, "C12": -0.13, "C14": -0.11, "C16": -0.13, "C18": -0.13, "C20": -0.09}, "work_function_eV": {"the_layer_alone": 4.7, "with_it": 2.97}, "wavenumbers_cm-1": "33 39 44 60 65 85 101 129 170 309 334 352 357 375 399 448 580 593 596 601 682 779 792 812 824 825 828 829 835 841 848 850 864 908 918 925 942 989 991 1001 1004 1045 1046 1049 1056 1108 1110 1241 1243 1345 1348 1356 1367 1404 1406 1416 1417 1795 1887 3102 3120 3124 3128 3136 3139 3143 3148 3152 3156"}, "notes": ["So that value says nothing of the layer's effect, and isn't given."], "doubts": ["Some of these results are doubtful; see the notes after them."], "notes_on_the_results": {"doubts": ["MoH2Cp2* moves distant atoms of the slab or the layer by up to 1.55 Å, so its energy may include a change of the face itself.", "In rev-vdW-DF2 1 of 4 starts of MoH2Cp2* didn't stay as they were. The lowest of those became MoHCp2* + H*, 0.28 eV above the given state, which may be short-lived.", "The layer itself may not last. In rev-vdW-DF2 a structure of it in which a copy rose out of contact with the slab lay 0.45 eV lower, and was set aside."]}, "run_times": ["a search for a fragment's layers with the learned potential PET-MAD (151 atoms): 5,990 s on 16 vCPUs (AMD EPYC).", "anneals by molecular dynamics, and relaxations with a learned potential, and not DFT, 2 runs (138 to 140 atoms): 32 to 97 s each on one shared H100.", "relaxations with a learned potential, and not DFT, 3 runs (138 to 161 atoms): 2 to 28 s each on one shared H100.", "rev-vdW-DF2 relaxation of a slab in our DFT code, 16 runs (138 to 161 atoms): 125 to 4,718 s each on 16 vCPUs (AMD EPYC, Intel Xeon).", "rev-vdW-DF2 single point on a slab in our DFT code, with a search for lower electronic states, 4 runs (138 to 161 atoms): 54 to 589 s each on 16 vCPUs (AMD EPYC, Intel Xeon).", "a search for a fragment's poses with the learned potential PET-MAD (161 atoms): 2,382 s on 16 vCPUs (Intel Xeon).", "r²SCAN+rVV10 single point on a slab in our DFT code, with a search for lower electronic states, 2 runs (138 to 161 atoms): 135 to 186 s each on 16 vCPUs (AMD EPYC).", "optB88-vdW single point on a slab in our DFT code, with a search for lower electronic states, 2 runs (138 to 161 atoms): 50 to 101 s each on 16 vCPUs (AMD EPYC).", "RPBE single point on a slab in our DFT code, with a search for lower electronic states, 2 runs (138 to 161 atoms): 80 to 82 s each on 16 vCPUs (Intel Xeon).", "rev-vdW-DF2 force constants of an adsorbate by finite differences in our DFT code, 4 runs (161 atoms): 830 to 5,190 s each on 16 vCPUs (AMD EPYC, Intel Xeon)."]}